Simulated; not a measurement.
{"formula": "Gd2TiO5", "space_group": "P2_1/c", "property": "dielectric response", "method": {"name": "r²SCAN finite displacements for the vibrations and the Born charges, by forces and Berry phases, and HSE06 perturbation theory for the electronic permittivity, at 0 K, in its magnetic order", "program": "dft", "known_error": "In our tests of this method on magnetic insulators in which HSE06 gave a value, most of them with a U, the electronic permittivity was typically 5% from the measured one (12 crystals, whose mean errors reached 10%), and the static one typically 7% (15, many measured at room temperature, whose mean errors reached 21%)."}, "notes": ["Perturbation theory here doesn't take r²SCAN with spin, so the electronic permittivity is HSE06's, on the same structure.", "The indices and the reflectance, at normal incidence, hold well below the gap and above the vibrations, and the polarisability is by Clausius and Mossotti's relation. A single permittivity is a mean over directions, and the single index and the reflectance follow from the mean electronic permittivity. The principal indices are listed lowest first, and the birefringence is their spread.", "Tensors have x along a and y in the plane of a and b, and a Born tensor is that of the atom at its site's listed position, with a row for each direction of the field. An element's sites are numbered in the structure's order.", "The listed frequencies are harmonic, at Γ and transverse, with each degenerate set given once. Stability away from Γ wasn't calculated.", "The remaining notes are on the crystal's structure and ground state.", "In a wide-gap oxide of Ti, V, Nb, Ta, Mo or W, the gap in r²SCAN is typically 0 to 15% below the measured edge of absorption, by our tests.", "r²SCAN can choose the wrong magnetic order, or give one to a crystal that really has none."], "caution": "The crystal's structure or ground state is in some doubt; see the notes after the results.", "structure": {"cell": {"a": 9.495, "b": 7.067, "c": 6.916, "beta": 97.53}, "sites": [["Gd", "4e", 0.0316, 0.1194, 0.228], ["Gd", "4e", 0.3489, 0.1442, 0.9716], ["Ti", "4e", 0.2992, 0.6027, 0.9733], ["O", "4e", 0.1035, 0.1198, 0.9134], ["O", "4e", 0.107, 0.6439, 0.9638], ["O", "4e", 0.2803, 0.0711, 0.2722], ["O", "4e", 0.3604, 0.0697, 0.653], ["O", "4e", 0.4042, 0.6815, 0.4821]], "relaxed_in": "r²SCAN", "starting_structure": "a calculated one from the Alexandria database"}, "values": {"static_permittivity": 13.5, "electronic_permittivity": 3.82, "ionic_permittivity": 9.65, "refractive_index": 1.95, "principal_refractive_indices": [1.886, 1.97, 2.002], "birefringence": 0.116, "reflectance_below_the_gap": 0.104, "electronic_polarisability_Å3_per_formula_unit": 13.3, "static_permittivity_tensor": [[12.2, 0, 0.5], [0, 13.6, 0], [0.5, 0, 14.6]], "electronic_permittivity_tensor": [[3.74, 0, 0.16], [0, 4.01, 0], [0.16, 0, 3.7]], "born_charges_e": [{"site": "Gd1", "mean": 3.82, "tensor": [[3.41, -0.27, 0.29], [0.09, 3.96, 0.22], [0.28, 0.28, 4.08]]}, {"site": "Gd2", "mean": 4.23, "tensor": [[4.33, -0.11, -0.03], [0.08, 4.28, 0.24], [-0.16, 0.07, 4.09]]}, {"site": "Ti", "mean": 3.86, "tensor": [[3.77, 0.62, 0.49], [0.24, 4.61, 0.06], [0.63, 0.14, 3.2]]}, {"site": "O1", "mean": -2.58, "tensor": [[-2.56, -0.22, -0.19], [-0.36, -2.59, 0.13], [-0.19, 0.1, -2.6]]}, {"site": "O2", "mean": -2.2, "tensor": [[-3.05, 0.38, -0.23], [0.61, -1.74, -0.01], [-0.23, -0.03, -1.82]]}, {"site": "O3", "mean": -2.29, "tensor": [[-1.78, 0.1, -0.03], [-0.04, -2.28, 0.76], [0.04, 0.92, -2.8]]}, {"site": "O4", "mean": -2.28, "tensor": [[-1.21, -0.31, -0.1], [-0.27, -2.64, -0.79], [-0.1, -0.91, -2.99]]}, {"site": "O5", "mean": -2.56, "tensor": [[-2.9, 1.01, -0.18], [1.09, -3.61, 0.12], [-0.27, 0.1, -1.16]]}], "infrared_active_frequencies_cm-1": [80, 83, 89, 104, 113, 125, 140, 145, 156, 159, 172, 179, 188, 194, 210, 216, 223, 252, 261, 277, 279, 281, 290, 300, 333, 340, 341, 362, 371, 384, 385, 398, 439, 473, 481, 482, 513, 652, 662, 666, 675, 715, 717, 800, 830], "permittivity_that_each_adds": [0.04, 0.61, 0.01, 0.02, 0.01, 0.03, 0.02, 0.69, 0.07, 0.0, 0.0, 0.44, 0.5, 0.01, 0.81, 0.28, 1.43, 0.27, 0.09, 0.4, 0.41, 0.03, 0.03, 0.52, 0.41, 0.14, 0.02, 0.67, 0.04, 0.03, 0.1, 0.05, 0.08, 0.09, 0.04, 0.02, 0.02, 0.03, 0.3, 0.39, 0.37, 0.06, 0.01, 0.04, 0.01], "other_optical_frequencies_cm-1": [59, 70, 86, 92, 98, 108, 118, 132, 136, 141, 143, 160, 166, 174, 176, 201, 207, 224, 234, 242, 253, 262, 279, 279, 295, 316, 325, 333, 336, 365, 368, 370, 386, 400, 415, 418, 446, 463, 467, 537, 654, 668, 688, 703, 748, 756, 803, 825], "highest_polar_longitudinal_frequency_cm-1": 856}, "ground_state": {"method": "r²SCAN", "program": "dft", "energy_above_hull_meV_per_atom": 48, "magnetic_order": "antiferromagnetic", "kind_of_order_is_decided_in_this_method": false}, "notes_on_the_results": {"notes": ["Of the 9.65 that the ions add to the mean permittivity, 1.43 comes from the vibration at 223 cm⁻¹ (kinetic energy 61% O, 25% Gd and 14% Ti) and 0.81 from that at 210 cm⁻¹ (76% O and 21% Gd). The lowest vibration that adds 0.1 or more is at 83 cm⁻¹ (88% Gd), and adds 0.61. The polar vibrations' mean frequency, weighted by what each adds and taken over inverse squares, is 195 cm⁻¹.", "The lowest optical vibration's kinetic energy is 72% Gd, 14% O and 14% Ti, and the highest one's 89% O and 11% Ti.", "The structure's symmetry forbids piezoelectricity.", "For comparison, the crystal was relaxed again and calculated wholly in PBEsol. Its volume there is 2.0% smaller. Its gap on the k-mesh is then 3.46 eV. That gives a mean electronic permittivity of 4.54 and a static one of 14.6, with the lowest vibration at 57 cm⁻¹. That relaxation, and any run in PBEsol with phonons or Berry phases, count in this record's times, but not in its values.", "The remaining notes are on the crystal's structure and ground state.", "The crystal lies 48 meV per atom above another structure of this formula, one from the Materials Project in space group Pnma.", "The magnetic order is undecided, since the lowest states are too close to rank with confidence."]}, "run_times": {"this_property": ["r²SCAN finite-difference Γ-point phonons with their ground state (32 atoms, 24 k-points, spin-polarised): 68 min on 16 vCPUs (Intel Xeon).", "r²SCAN single point with Berry-phase polarisation, 49 runs (32 atoms, 48 k-points, spin-polarised): 53 s to 2.3 min each on 16 vCPUs (Intel Xeon), summing to 66 min.", "HSE06 single point (32 atoms, 6 k-points, spin-polarised): 1.9 min on 16 vCPUs (Intel Xeon).", "HSE06 DFPT permittivity and Born charges with their ground state (32 atoms, 6 k-points, further k-points of its own for the field's response, spin-polarised): 5.5 min on 32 vCPUs (AMD EPYC).", "PBEsol single point (32 atoms, 24 k-points, spin-polarised): 43 s on 4 vCPUs (AMD EPYC).", "PBEsol single point (32 atoms, 90 k-points, spin-polarised): 45 s on 16 vCPUs (AMD EPYC).", "PBEsol relaxation (32 atoms, 24 k-points, spin-polarised, 7 steps): 40 s on 16 vCPUs (AMD EPYC).", "PBEsol single point with band energies, 2 runs (32 atoms, 90 k-points, spin-polarised): 76 s (bands at 35 k-points) and 91 s (bands at 71 k-points) on 16 vCPUs (AMD EPYC).", "PBEsol DFPT Γ-point phonons, permittivity and Born charges with their ground state (32 atoms, 24 k-points, further k-points of its own for the field's response, spin-polarised): 8.3 min on 16 vCPUs (Intel Xeon).", "Together these used 43 vCPU-hours."]}}